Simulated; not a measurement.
{"material": "amorphous SiSnO₄ on GaN", "family": "amorphous insulators on GaN and silicon carbide", "design": {"channel": "GaN", "host": "Sn", "guest": "Si", "share": 0.5, "nitrogen": 0}, "what": "one cell of amorphous SiSnO₄", "formula": "Sn19O76Si19", "method": "Quenched from the melt with the learned potential PET-MAD, which also gave the vibrations, and relaxed with its cell in r²SCAN (our DFT code). The gap with vibrations is from one snapshot, so its difference from the gap at rest is noisy. A gap is at Γ. It passes over one filled level for every 20 anions, and up to as many empty ones that are spread over fewer than ten atoms. The optical permittivity is from r²SCAN in VASP.", "check_against_measurements": {"summary": "Barriers for holes were compared with 18 photoemission values from three groups, mostly of simple oxides on GaN. A change of insulator within one group's values was 0.63 eV off, against 1.03 eV for predicting no change, but among the metal oxides alone it was hardly better than predicting no change. Barriers for electrons failed the same check (1.6 eV off, no better than no change), and oxynitrides, the interface's own dipole and the other properties are unchecked.", "properties": {"barrier for holes": {"bar": "missed, with an error in a change of 0.63 eV, where 0.5 was allowed and predicting no change gives 1.03", "least_change_taken_as_resolved": "0.65 eV"}}, "failed": {"barrier for electrons": "an error in a change of 1.63 eV, against a bar of 0.50 and 1.60 for predicting no change"}}, "caveats": ["The hybrid's gaps of these glasses can miss those of real films by about 2 eV either way. Silica's is 9.9 eV against a measured 8.9 (Afanas'ev and Stesmans, 2000), and MgO's barriers on GaN are 2.3 eV for holes and 0.1 for electrons, against a measured 1.2 and 2.8 (Supardan and colleagues, 2019)."], "caution": "Some of these results are doubtful; see the notes after them.", "quench_ps": 13.8, "partly_crystallised": false, "density_g_cm3": 3.728, "optical_permittivity_zz": 2.643, "gap_ev": {"r2scan": 2.896, "hse06": 4.041, "dielectric_dependent_pbe0": 6.111, "dielectric_dependent_pbe0_with_vibrations": 5.601}, "cations": {"Si": {"anions_around": 4.0, "median_bond_angstrom": 1.622}, "Sn": {"anions_around": 5.158, "median_bond_angstrom": 2.009}}, "largest_force_left_ev_angstrom": 0.04, "structure_from_learned_potential": {"lattice_angstrom": [[12.137, 0.0, 0.0], [0.0, 12.137, 0.0], [0.0, 0.0, 12.137]], "sites_fractional": [["O", 0.8928, 0.654, 0.6278], ["Si", 0.2261, 0.7106, 0.2587], ["O", 0.5687, 0.2587, 0.1906], ["O", 0.6702, 0.4484, 0.1887], ["Si", 0.7677, 0.4439, 0.0955], ["O", 0.3509, 0.0384, 0.3147], ["O", 0.6769, 0.043, 0.5958], ["O", 0.5863, 0.3623, 0.3733], ["Sn", 0.3069, 0.7414, 0.0056], ["O", 0.3873, 0.3016, 0.7442], ["O", 0.3253, 0.7624, 0.1812], ["Si", 0.6634, 0.5449, 0.5669], ["O", 0.219, 0.3418, 0.6058], ["Sn", 0.3417, 0.0033, 0.6731], ["O", 0.9425, 0.0388, 0.3031], ["O", 0.4961, 0.8843, 0.3557], ["Si", 0.8454, 0.9034, 0.0669], ["Sn", 0.061, 0.6848, 0.6686], ["O", 0.47, 0.0813, 0.9213], ["Sn", 0.5532, 0.7467, 0.4269], ["O", 0.4624, 0.3008, 0.9632], ["O", 0.0807, 0.532, 0.6001], ["O", 0.4497, 0.4486, 0.2215], ["O", 0.7914, 0.5704, 0.0657], ["O", 0.0322, 0.7861, 0.5353], ["Sn", 0.0215, 0.346, 0.0786], ["O", 0.1659, 0.8591, 0.0095], ["O", 0.3032, 0.7656, 0.8413], ["Sn", 0.1836, 0.8553, 0.5075], ["O", 0.0605, 0.0366, 0.8451], ["O", 0.1284, 0.1503, 0.293], ["Sn", 0.9138, 0.4952, 0.5589], ["O", 0.7675, 0.9557, 0.1654], ["O", 0.9463, 0.3738, 0.6649], ["O", 0.1103, 0.9776, 0.4306], ["O", 0.924, 0.5781, 0.4189], ["O", 0.5613, 0.664, 0.2849], ["Si", 0.4219, 0.7646, 0.7731], ["Sn", 0.9575, 0.1085, 0.9391], ["O", 0.0428, 0.1878, 0.0544], ["O", 0.8672, 0.2367, 0.9017], ["Sn", 0.0871, 0.4193, 0.7272], ["Sn", 0.8838, 0.7284, 0.4697], ["O", 0.7235, 0.1685, 0.0474], ["Si", 0.2654, 0.2629, 0.7089], ["Si", 0.7393, 0.2516, 0.9433], ["O", 0.2167, 0.7611, 0.377], ["O", 0.1382, 0.9627, 0.2084], ["O", 0.9736, 0.6526, 0.9824], ["O", 0.2578, 0.14, 0.6648], ["O", 0.7248, 0.3779, 0.987], ["Si", 0.5383, 0.3514, 0.497], ["O", 0.1382, 0.4064, 0.1677], ["O", 0.1938, 0.9226, 0.666], ["Sn", 0.6667, 0.0974, 0.1806], ["Si", 0.5679, 0.1173, 0.5755], ["O", 0.8547, 0.7953, 0.3234], ["O", 0.8012, 0.7835, 0.0351], ["O", 0.8512, 0.9895, 0.9671], ["Si", 0.0965, 0.8586, 0.1255], ["Si", 0.3693, 0.0005, 0.9587], ["O", 0.3968, 0.8832, 0.0065], ["Si", 0.7016, 0.9106, 0.5943], ["Sn", 0.4987, 0.2159, 0.825], ["O", 0.1893, 0.6212, 0.9972], ["O", 0.4949, 0.0737, 0.4736], ["O", 0.4104, 0.6906, 0.4747], ["O", 0.0907, 0.5701, 0.8041], ["O", 0.707, 0.0743, 0.3359], ["O", 0.7376, 0.8615, 0.7133], ["O", 0.3107, 0.0855, 0.0534], ["O", 0.2309, 0.3923, 0.3931], ["Sn", 0.8126, 0.95, 0.3387], ["Si", 0.5707, 0.3812, 0.2442], ["O", 0.3146, 0.5192, 0.5555], ["O", 0.0491, 0.7846, 0.7953], ["O", 0.5967, 0.8437, 0.5514], ["O", 0.7902, 0.6563, 0.8653], ["O", 0.5956, 0.2472, 0.5592], ["Sn", 0.1506, 0.9031, 0.8287], ["O", 0.6586, 0.2274, 0.8393], ["Si", 0.2943, 0.3987, 0.5083], ["Si", 0.4229, 0.9805, 0.4082], ["O", 0.3298, 0.2527, 0.1879], ["Si", 0.8403, 0.665, 0.9865], ["O", 0.6809, 0.6476, 0.4786], ["Si", 0.078, 0.5786, 0.9421], ["O", 0.5514, 0.4714, 0.5518], ["O", 0.3363, 0.9412, 0.5082], ["O", 0.5175, 0.0581, 0.1392], ["O", 0.8057, 0.893, 0.5059], ["Sn", 0.6782, 0.7239, 0.7751], ["O", 0.2792, 0.5811, 0.2531], ["O", 0.2267, 0.7143, 0.5989], ["Sn", 0.4405, 0.6265, 0.1918], ["O", 0.9699, 0.8875, 0.1117], ["O", 0.4135, 0.6597, 0.6899], ["O", 0.0447, 0.4475, 0.9548], ["O", 0.8775, 0.382, 0.1416], ["Sn", 0.2551, 0.1023, 0.2069], ["O", 0.4248, 0.6288, 0.0341], ["O", 0.7584, 0.4542, 0.5508], ["Si", 0.3431, 0.6458, 0.5782], ["O", 0.534, 0.7468, 0.8443], ["O", 0.4067, 0.3281, 0.4935], ["Si", 0.0717, 0.0311, 0.3189], ["O", 0.4365, 0.8803, 0.7106], ["O", 0.6529, 0.5948, 0.6881], ["O", 0.2885, 0.9983, 0.8497], ["Sn", 0.4543, 0.1964, 0.0812], ["O", 0.1718, 0.3015, 0.7994], ["O", 0.1149, 0.7426, 0.1892], ["Sn", 0.278, 0.4069, 0.2415], ["O", 0.4887, 0.106, 0.687]]}, "structure_after_r2scan": {"lattice_angstrom": [[12.182, 0.246, 0.1], [0.246, 12.035, -0.082], [0.1, -0.082, 12.173]], "sites_fractional": [["O", 0.8962, 0.6615, 0.626], ["Si", 0.2215, 0.7135, 0.2589], ["O", 0.5668, 0.2593, 0.1856], ["O", 0.6638, 0.4507, 0.1879], ["Si", 0.7621, 0.4467, 0.0943], ["O", 0.3488, 0.0457, 0.3195], ["O", 0.6765, 0.0383, 0.5945], ["O", 0.5879, 0.357, 0.3706], ["Sn", 0.3071, 0.7383, 0.0044], ["O", 0.3875, 0.3019, 0.7458], ["O", 0.3212, 0.7622, 0.1816], ["Si", 0.6666, 0.5379, 0.5589], ["O", 0.2219, 0.3434, 0.6068], ["Sn", 0.3444, 0.0006, 0.6754], ["O", 0.9392, 0.0475, 0.312], ["O", 0.4933, 0.8827, 0.3521], ["Si", 0.8462, 0.9056, 0.0633], ["Sn", 0.0634, 0.687, 0.6704], ["O", 0.4676, 0.0766, 0.9219], ["Sn", 0.5481, 0.7438, 0.4245], ["O", 0.4504, 0.2978, 0.9666], ["O", 0.0837, 0.5338, 0.5983], ["O", 0.4454, 0.4473, 0.2247], ["O", 0.7868, 0.5728, 0.0643], ["O", 0.0361, 0.7951, 0.5421], ["Sn", 0.0202, 0.3489, 0.0834], ["O", 0.1682, 0.8603, 0.0109], ["O", 0.308, 0.7611, 0.8406], ["Sn", 0.1855, 0.8602, 0.5109], ["O", 0.0608, 0.0397, 0.8489], ["O", 0.1224, 0.1559, 0.2953], ["Sn", 0.9164, 0.5016, 0.556], ["O", 0.7703, 0.9596, 0.165], ["O", 0.946, 0.3819, 0.6653], ["O", 0.1108, 0.9839, 0.4333], ["O", 0.9346, 0.5837, 0.417], ["O", 0.5566, 0.6604, 0.2812], ["Si", 0.4271, 0.7589, 0.7726], ["Sn", 0.9513, 0.1095, 0.9426], ["O", 0.0352, 0.1881, 0.057], ["O", 0.8616, 0.2361, 0.8938], ["Sn", 0.0865, 0.4208, 0.7235], ["Sn", 0.9004, 0.7379, 0.4668], ["O", 0.7321, 0.1717, 0.0503], ["Si", 0.268, 0.2646, 0.7098], ["Si", 0.7361, 0.2532, 0.9436], ["O", 0.2109, 0.7639, 0.378], ["O", 0.1354, 0.9659, 0.2106], ["O", 0.9735, 0.6516, 0.9862], ["O", 0.2631, 0.1412, 0.6637], ["O", 0.7186, 0.3814, 0.9868], ["Si", 0.5397, 0.347, 0.4945], ["O", 0.1307, 0.4039, 0.1789], ["O", 0.1966, 0.9259, 0.6692], ["Sn", 0.6666, 0.1026, 0.1801], ["Si", 0.5661, 0.1137, 0.5763], ["O", 0.8811, 0.8041, 0.3193], ["O", 0.8017, 0.7858, 0.0358], ["O", 0.8491, 0.9884, 0.9615], ["Si", 0.096, 0.8632, 0.1259], ["Si", 0.369, 0.9968, 0.9596], ["O", 0.3978, 0.8775, 0.005], ["Si", 0.6978, 0.9039, 0.5913], ["Sn", 0.495, 0.212, 0.8289], ["O", 0.1905, 0.6212, 0.995], ["O", 0.4925, 0.0717, 0.4764], ["O", 0.4056, 0.6904, 0.4708], ["O", 0.09, 0.5688, 0.8059], ["O", 0.7016, 0.0766, 0.3357], ["O", 0.7333, 0.8528, 0.7082], ["O", 0.3101, 0.0824, 0.0582], ["O", 0.2302, 0.3944, 0.3966], ["Sn", 0.8141, 0.9538, 0.3365], ["Si", 0.5682, 0.3813, 0.2436], ["O", 0.3181, 0.5181, 0.5573], ["O", 0.0542, 0.7868, 0.7984], ["O", 0.593, 0.8441, 0.5459], ["O", 0.7972, 0.655, 0.8639], ["O", 0.5955, 0.2422, 0.5583], ["Sn", 0.1532, 0.9042, 0.8308], ["O", 0.6524, 0.225, 0.8457], ["Si", 0.2958, 0.3985, 0.5089], ["Si", 0.4213, 0.9821, 0.4092], ["O", 0.3254, 0.253, 0.1913], ["Si", 0.8405, 0.6644, 0.9868], ["O", 0.6707, 0.6413, 0.4741], ["Si", 0.0805, 0.5771, 0.9439], ["O", 0.5563, 0.4655, 0.5522], ["O", 0.3371, 0.9408, 0.5097], ["O", 0.5221, 0.0564, 0.1382], ["O", 0.8021, 0.8866, 0.5012], ["Sn", 0.6839, 0.7139, 0.7704], ["O", 0.2738, 0.5817, 0.2521], ["O", 0.2275, 0.7156, 0.6016], ["Sn", 0.4376, 0.6241, 0.1912], ["O", 0.9707, 0.8954, 0.1069], ["O", 0.4202, 0.6575, 0.6838], ["O", 0.0511, 0.446, 0.96], ["O", 0.8718, 0.383, 0.1404], ["Sn", 0.2514, 0.1038, 0.2108], ["O", 0.4244, 0.6216, 0.0343], ["O", 0.768, 0.4513, 0.5318], ["Si", 0.3447, 0.6453, 0.5773], ["O", 0.5387, 0.7353, 0.8414], ["O", 0.4091, 0.3258, 0.4909], ["Si", 0.0684, 0.0371, 0.3233], ["O", 0.441, 0.877, 0.7148], ["O", 0.6688, 0.5821, 0.6838], ["O", 0.2886, 0.9977, 0.8521], ["Sn", 0.4494, 0.1931, 0.0833], ["O", 0.1717, 0.3043, 0.799], ["O", 0.1118, 0.7465, 0.1896], ["Sn", 0.2727, 0.4097, 0.2443], ["O", 0.4895, 0.1026, 0.6896]]}, "notes_on_the_results": {"known_limit": "Against 12 measured cases on GaN and SiC, ten of this method's conduction edges were within about 0.8 eV, as often high as low. MgO's was about 3 eV too low, and that of an oxide of Al and Ti 1.5 eV too high. So a change in the barrier for electrons between insulators was no better than predicting none. "}, "run_times": ["r²SCAN and HSE06 on the channel's crystal in our DFT code (4 atoms): 11 s on 16 vCPUs (Intel Xeon).", "melt, quench and vibrations of the glass with PET-MAD, 6 runs (114 atoms): 2,376 to 2,597 s each on 4 vCPUs (AMD EPYC).", "r²SCAN relaxation of the glass in our DFT code, 6 runs (114 atoms): 171 to 1,532 s each on 16 vCPUs (AMD EPYC, Intel Xeon).", "levels of the glass in our DFT code, once with HSE06 and twice with dielectric-dependent PBE0, 6 runs (114 atoms): 334 to 746 s each on 16 vCPUs (AMD EPYC, Intel Xeon).", "melt and quench of the insulator on the channel with PET-MAD, 10 runs (297 atoms): 1,121 to 2,163 s each on 16 vCPUs (AMD EPYC, Intel Xeon).", "r²SCAN relaxation of the stack in our DFT code, 10 runs (387 atoms): 401 to 1,126 s each on 16 vCPUs (AMD EPYC, Intel Xeon)."]}